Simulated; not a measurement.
{"formula": "Na2In2GeS6", "space_group": "Cc", "property": "the gap and the moments in a hybrid functional", "method": {"name": "a hybrid functional, starting from the crystal as relaxed in r²SCAN+rVV10", "program": "dft", "settings": {"hybrid": "r2SCAN0"}, "run_in": "r²SCAN0", "as_run": ["The DFT code calculated the crystal as relaxed in r²SCAN+rVV10, with no atom moved, in r²SCAN0, which has 25% exact exchange at every range, with the rest of exchange and correlation from r²SCAN."], "in_general": "Bands and any moments are made self-consistent in the hybrid from the ground state's magnetic order, with atoms held and without spin–orbit coupling. The less a crystal screens, the more exact exchange it needs. In our tests against 125 nonmagnetic solids' measured gaps, HSE06 was mostly nearer where PBE0 gave under 5 eV, which averaged 0.5 too wide. PBE0 was nearer above. Beyond 6.5 eV both fell short. The DFT code gives the levels and the moments, and our own scripts find the band edges among them."}, "notes": ["The DFT code calculated the crystal as relaxed in r²SCAN+rVV10, with no atom moved, in r²SCAN0, which has 25% exact exchange at every range, with the rest of exchange and correlation from r²SCAN."], "structure": {"cell": {"a": 12.164, "b": 7.771, "c": 12.294, "beta": 109.05}, "sites": [["Na", "4a", 0, 0.0754, 0], ["Na", "4a", 0.2203, 0.3023, 0.6684], ["In", "4a", 0.0396, 0.4184, 0.3131], ["In", "4a", 0.3543, 0.0649, 0.0073], ["Ge", "4a", 0.2927, 0.2241, 0.2538], ["S", "4a", 0.02, 0.2758, 0.4832], ["S", "4a", 0.2156, 0.0022, 0.8099], ["S", "4a", 0.2173, 0.2526, 0.0655], ["S", "4a", 0.251, 0.4558, 0.3399], ["S", "4a", 0.4169, 0.1965, 0.626], ["S", "4a", 0.4843, 0.2294, 0.3021]], "relaxed_in": "r²SCAN+rVV10", "starting_structure": "a measured one from the Crystallography Open Database"}, "values": {"band_gap_by_r²SCAN0_in_eV": 4.34}, "notes_on_the_results": {"notes": ["Band gap (r²SCAN0): 4.34 eV, direct, at Γ. r²SCAN+rVV10's own gap is 2.71 eV, and direct."]}, "run_times": {"this_calculation": ["r²SCAN0 single point with band energies (22 atoms, 24 k-points, bands at 2 k-points): 52 s on 32 vCPUs (AMD EPYC)."]}}